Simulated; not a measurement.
{"formula": "Y3Al5O12", "space_group": "Ia-3d", "property": "a dopant's or impurity's charge states, levels and formation energy", "of": {"defect": "interstitial Pd"}, "series": ["Guests between the atoms in Y3Al5O12 (Ia-3d)", "Pd between the atoms in different crystals"], "results": {"r²SCAN": {"method": {"name": "r²SCAN supercell at one k-point, searched from several starting structures in PBEsol, with more supplied afterwards, corrected for its size, and set against HSE06's band edges, with the energies of the states that are stable or nearly so from a larger supercell of 160 atoms", "program": "VASP 6.6.1 for the supercells and the alignment of the band edges, and our DFT code for the host's permittivities, gap in HSE06 and competing phases, with our own scripts for the search, the relaxations and the size correction", "known_error": "As it's run here, against 10 measured levels of interstitials (all in Si or Ge), this method was 0.08 eV off on average, or 7% of the gap (18% at worst), where guessing mid-gap is 27% off. Any that it didn't find in the gap (2) count as at its edge. That passed our mark. As it's run here, against 33 measured levels of 4d and 5d metals on a site (21 in Si or Ge), this method was 0.18 eV off on average, or 14% of the gap (35% at worst), and mostly too high, where guessing mid-gap is 26% off. Any that it didn't find in the gap (5) count as at its edge. That passed our mark. The tests of the method as it's run here weren't blind: the calculation, and our rules for which values count, were refined after results on those cases had been seen, though nothing was fitted to them. Formation energies were checked only for 8 interstitial 3d metals in Si, and were 0.43 eV (16%) from measured ones on average, and mostly too low.", "formation_energies": "They are VASP's, all lowered by 0.11 eV, which is our DFT code's difference from it on single points at a charge of +1, each with its own elements. That is because VASP's PAW files here are lighter."}, "values": {"host_band_gap_in_HSE06_eV": 6.25, "stable_charges": [4, 2, 1, 0], "further_charges_may_be_stable": true, "transition_levels": [{"charges": "+4/+2", "above_valence_band_eV": 1.53, "below_conduction_band_eV": 4.72}, {"charges": "+2/+1", "above_valence_band_eV": 2.67, "below_conduction_band_eV": 3.58}, {"charges": "+1/0", "above_valence_band_eV": 3.37, "below_conduction_band_eV": 2.88}], "formation_energy_with_fermi_level_at_valence_band_top_eV": {"+4": -2.81, "+3": -0.77, "+2": 0.25, "+1": 2.93, "0": 6.3}, "formation_energy_with_fermi_level_in_mid_gap_eV": 6.05, "growth_for_these_energies": {"favours_the_defect": "most", "chemical_potentials_from_elements_at_0_K_eV": {"Pd": 0.0}, "in_equilibrium_with": ["elemental Pd"]}, "unpaired_electrons": {"+4": 0, "+2": 0, "+1": 1, "0": 0}, "capture_of_a_carrier": {"charge_before": 0, "captures": "hole", "zero_phonon_line_eV": 3.37, "relaxation_energy_eV": 1.25, "mean_phonon_energy_meV": 61, "huang_rhys_factor": null, "classical_barrier_to_nonradiative_capture_eV": 0.89, "emission_peak_if_radiative_eV": 2.12, "emission_width_at_300_K_eV": 0.72}}, "bader_charges": {"method": "Bader's partition of r²SCAN's density in our DFT code, on VASP's structures and spins, in units of e. They are usually much smaller than formal charges.", "by_the_cell's_charge": {"+4": {"guest": 1.58, "nearest_neighbours": [{"element": "O", "count": 6, "mean_charge": -1.35, "in_the_perfect_crystal": -1.64}]}, "+2": {"guest": 0.75, "nearest_neighbours": [{"element": "O", "count": 4, "mean_charge": -1.42, "in_the_perfect_crystal": -1.64}]}, "+1": {"guest": 0.34, "nearest_neighbours": [{"element": "O", "count": 3, "mean_charge": -1.46, "in_the_perfect_crystal": -1.64}]}, "0": {"guest": -0.19, "nearest_neighbours": [{"element": "Al", "count": 2, "mean_charge": 2.55, "in_the_perfect_crystal": 2.57}, {"element": "O", "count": 2, "mean_charge": -1.5, "in_the_perfect_crystal": -1.64}]}}}, "second_code": {"method": "Our DFT code repeated the stable states in r²SCAN as single points on VASP's structures and spins, with its own PAW files and its own energies of the elements. It then searched each for a lower electronic state, with the spin free and the atoms held. The structures, the band edges, any change in a larger supercell and any hydrogen-like estimate are taken from the first calculation, so those aren't checked.", "levels_above_valence_band": {"(+4/+2)": {"VASP_eV": 1.53, "dft_eV": 1.56, "difference_as_percent_of_the_gap": 0.5}, "(+2/+1)": {"VASP_eV": 2.67, "dft_eV": 2.66, "difference_as_percent_of_the_gap": -0.2}, "(+1/0)": {"VASP_eV": 3.37, "dft_eV": 3.37, "difference_as_percent_of_the_gap": -0.1}}, "formation_energy_from_the_elements_in_mid_gap": {"VASP_eV": 6.16, "dft_eV": 6.05, "difference_as_percent": -1.8}, "search_by_charge": {"+4": "It found no state more than 0.05 eV lower.", "+2": "It found no state more than 0.05 eV lower.", "+1": "It found no state more than 0.05 eV lower.", "0": "It found no state more than 0.05 eV lower."}}, "g0w0": {"method": "Our DFT code ran G₀W₀ from r²SCAN, without spin–orbit coupling, on the host's own cell, with a k-mesh of 2×2×2, and on the defect's closed shells, with the supercell's 80 sites and one k-point. A closed shell's quasiparticle gives the level with the atoms held, and our own code corrects that for the cell's size, taking its charge as a point. VASP's energy of the relaxation that follows is added where an electron leaves, and subtracted where one arrives. A level that takes several electrons at once is the mean of its steps. These levels weren't converged in the cell's size or checked against measurements, and a d or f level can depend strongly on the functional from which G₀W₀ starts.", "host's_gap_eV": 7.38, "levels": {"(+4/+2)": {"r²SCAN's_level_as_percent_of_HSE06's_gap": 25, "G₀W₀'s_level_above_its_valence_band_eV": 1.71, "as_percent_of_its_gap": 23, "steps": [{"from_charge": 4, "to_charge": 3, "G₀W₀'s_level_with_the_atoms_held_eV": 3.59, "r²SCAN's_relaxation_energy_eV": 1.45, "change_in_a_larger_supercell_eV": 0.13}, {"from_charge": 2, "to_charge": 3, "G₀W₀'s_level_with_the_atoms_held_eV": 0.36, "r²SCAN's_relaxation_energy_eV": 0.76, "change_in_a_larger_supercell_eV": 0.03}]}, "(+2/+1)": {"r²SCAN's_level_as_percent_of_HSE06's_gap": 43, "G₀W₀'s_level_above_its_valence_band_eV": 2.96, "as_percent_of_its_gap": 40, "steps": [{"from_charge": 2, "to_charge": 1, "G₀W₀'s_level_with_the_atoms_held_eV": 4.85, "r²SCAN's_relaxation_energy_eV": 1.95, "change_in_a_larger_supercell_eV": 0.06}]}, "(+1/0)": {"r²SCAN's_level_as_percent_of_HSE06's_gap": 54, "G₀W₀'s_level_above_its_valence_band_eV": 3.81, "as_percent_of_its_gap": 52, "steps": [{"from_charge": 0, "to_charge": 1, "G₀W₀'s_level_with_the_atoms_held_eV": 2.63, "r²SCAN's_relaxation_energy_eV": 1.25, "change_in_a_larger_supercell_eV": -0.08}]}}}}, "HSE06": {"method": {"name": "HSE06 supercell at one k-point, with the atoms relaxed from where r²SCAN left them after a search in PBEsol, and from the structures that were supplied afterwards, and corrected for its size, with r²SCAN's changes of energy in a larger supercell of 160 atoms", "program": "Our DFT code, after the semilocal runs in VASP 6.6.1, with our own scripts for the search, the relaxations and the size correction", "known_error": "As it's run here, against 9 measured levels of interstitials (all in Si or Ge), this method was 0.13 eV off on average, or 12% of the gap (28% at worst), where guessing mid-gap is 26% off. Any that it didn't find in the gap (2) count as at its edge. That missed our pass mark, since it lacked over a fifth of the levels. It gave no value for 1 more. As it's run here, against 33 measured levels of 4d and 5d metals on a site (21 in Si or Ge), this method was 0.12 eV off on average, or 10% of the gap (32% at worst), and mostly too high, where guessing mid-gap is 26% off. Any that it didn't find in the gap (6) count as at its edge. That passed our mark. The tests of the method as it's run here weren't blind: the calculation, and our rules for which values count, were refined after results on those cases had been seen, though nothing was fitted to them."}, "values": {"host_band_gap_eV": 6.28, "stable_charges": [4, 2, 1, 0], "further_charges_may_be_stable": true, "transition_levels": [{"charges": "+4/+2", "above_valence_band_eV": 1.4, "below_conduction_band_eV": 4.88}, {"charges": "+2/+1", "above_valence_band_eV": 2.6, "below_conduction_band_eV": 3.68}, {"charges": "+1/0", "above_valence_band_eV": 3.37, "below_conduction_band_eV": 2.92}], "capture_of_a_carrier": {"charge_before": 0, "captures": "hole", "zero_phonon_line_eV": 3.37, "relaxation_energy_eV": 1.34, "mean_phonon_energy_meV": 61, "huang_rhys_factor": null, "classical_barrier_to_nonradiative_capture_eV": 0.76, "emission_peak_if_radiative_eV": 2.02, "emission_width_at_300_K_eV": 0.74}}}, "DD-RSH-CAM": {"method": {"name": "DD-RSH-CAM supercell at one k-point, with the atoms relaxed from where r²SCAN left them after a search in PBEsol, and from the structures that were supplied afterwards, and corrected for its size, with r²SCAN's changes of energy in a larger supercell of 160 atoms", "program": "Our DFT code, after the semilocal runs in VASP 6.6.1, with our own scripts for the search, the relaxations and the size correction", "known_error": "As it's run here, against 9 measured levels of interstitials (all in Si or Ge), this method was 0.23 eV off on average, or 20% of the gap (54% at worst), and mostly too high, where guessing mid-gap is 26% off. Any that it didn't find in the gap (2) count as at its edge. That missed our pass mark, since it lacked over a fifth of the levels. It gave no value for 1 more. As it's run here, against 31 measured levels of 4d and 5d metals on a site (21 in Si or Ge), this method was 0.17 eV off on average, or 13% of the gap (32% at worst), and mostly too high, where guessing mid-gap is 25% off. Any that it didn't find in the gap (6) count as at its edge. That passed our mark. It gave no value for 2 more. The tests of the method as it's run here weren't blind: the calculation, and our rules for which values count, were refined after results on those cases had been seen, though nothing was fitted to them."}, "values": {"host_band_gap_eV": 8.08, "stable_charges": [4, 2, 1, 0], "further_charges_may_be_stable": true, "transition_levels": [{"charges": "+4/+2", "above_valence_band_eV": 2.4, "below_conduction_band_eV": 5.68}, {"charges": "+2/+1", "above_valence_band_eV": 3.55, "below_conduction_band_eV": 4.53}, {"charges": "+1/0", "above_valence_band_eV": 4.88, "below_conduction_band_eV": 3.2}], "capture_of_a_carrier": {"charge_before": 2, "captures": "electron", "zero_phonon_line_eV": 4.53, "relaxation_energy_eV": 2.28, "mean_phonon_energy_meV": null, "huang_rhys_factor": null, "classical_barrier_to_nonradiative_capture_eV": null, "emission_peak_if_radiative_eV": 2.25, "emission_width_at_300_K_eV": null}}}}, "agreement": "The functionals r²SCAN, HSE06 and DD-RSH-CAM agree that this defect can turn positive (a donor level), and that it is stable at a charge of +4, +2, +1 and 0. A level counts here however deep it is, and needn't dope the crystal. Further charges may be stable in each. Of the levels that can be compared, (+4/+2) differs most: r²SCAN, HSE06 and DD-RSH-CAM put it 24%, 22% and 30% of the way up their gaps, and differ by 8% of the gap. These results aren't independent: they share the structures that were supplied, the hybrids otherwise start from r²SCAN's structures and spins, or from each other's, and try no other charge, and r²SCAN takes HSE06's band edges.", "formation_energy_from_the_elements_in_mid_gap": {"about": "The guest comes from its element at 0 K, and any atom that it replaces returns to its own, so no compound limits their chemical potentials. The Fermi level is in the middle of HSE06's gap, and each method has its own lowest charge there. The elements have r²SCAN's structures and magnetic orders in each method, but for weak moments and moves worth under 0.05 eV, and any change that r²SCAN found in a larger supercell is added in each. Unless it's noted otherwise, the r²SCAN and rev-vdW-DF2 values are VASP's, shifted by our DFT code's difference from it on single points in r²SCAN. The HSE06 value comes from the same code and supercells as its levels, with no dispersion forces. The rev-vdW-DF2 value comes from single points in VASP on r²SCAN's structures and spins, at each charge within 0.5 eV of the lowest in r²SCAN. HSE06's and rev-vdW-DF2's formation energies haven't been checked against measurements. The charge in mid-gap is +1 in r²SCAN, +1 in HSE06, 0 in rev-vdW-DF2. HSE06's value rests on elemental Pd, and a hybrid is poorly suited to a metal with partly filled d bands.", "r²SCAN": {"program": "VASP, shifted towards our DFT code", "charge": 1, "energy_eV": 6.05}, "HSE06": {"program": "our DFT code", "charge": 1, "energy_eV": 5.63, "by_charge_with_fermi_level_at_valence_band_top_eV": {"+4": -2.91, "+2": -0.11, "+1": 2.49, "0": 5.86}}, "rev-vdW-DF2": {"program": "VASP, shifted towards our DFT code", "charge": 0, "energy_eV": 6.16}, "agreement": {"on_the_sign": "they agree", "spread_eV": 0.53, "spread_as_percent_of_the_mean_size": 9}}, "explaining_quantities": {"about": "These are for the first supercell, and the charges that came out stable, except those whose energy is only an estimate. Each functional relaxes from the last one's structure, and stops once it's predicted to gain under 8 meV more (16 in r²SCAN, after its first step), so distances may be a few hundredths of an Å off its own minimum, or still the last one's. One k-point can split bonds that should be equal, by as much as 6% for a soft centre in a narrow gap, and so a splitting of that size doesn't show a real distortion. A guest's move off its site may be false too. Orbitals are Kohn–Sham ones at the supercell's one k-point, which misses the band edges, and count from that functional's own valence-band top with no correction for the cell's charge, so they aren't transition levels. The nearest atoms needn't all be bonded.", "host_band_edges_on_r²SCAN's_structure_with_the_mean_potentials_aligned": {"r²SCAN": {"valence_band_top_eV": 0.0, "conduction_band_bottom_eV": 5.12}, "HSE06": {"valence_band_top_eV": -0.83, "conduction_band_bottom_eV": 5.42}}, "host_static_permittivity_in_r²SCAN_principal_values": [11.2, 11.2, 11.2], "r²SCAN": {"moments_and_shares": "within VASP's atomic spheres", "by_charge": {"+4": {"nearest_atoms_Å": {"O": [1.96, 1.98, 1.99, 2.0, 2.0, 2.01]}, "largest_move_of_a_host_atom_Å": 2.77, "the_cell's_moment_μB": 0, "highest_filled_orbital": {"eV": 0.02, "percent_on_the_guest": 30}, "lowest_empty_orbital": {"eV": 2.66, "percent_on_the_guest": 56}}, "+2": {"nearest_atoms_Å": {"O": [1.92, 1.92, 2.14, 2.17], "Al": [2.39]}, "largest_move_of_a_host_atom_Å": 1.54, "the_cell's_moment_μB": 0, "highest_filled_orbital": {"eV": 0.92, "percent_on_the_guest": 51}, "lowest_empty_orbital": {"eV": 3.27, "percent_on_the_guest": 59}}, "+1": {"nearest_atoms_Å": {"O": [1.96, 2.03, 2.28], "Al": [2.39]}, "largest_move_of_a_host_atom_Å": 1.33, "the_cell's_moment_μB": 1, "moment_on_the_guest_μB": 0.67, "highest_filled_orbital": {"eV": 1.86, "percent_on_the_guest": 59}, "lowest_empty_orbital": {"eV": 3.01, "percent_on_the_guest": 68}}, "0": {"nearest_atoms_Å": {"O": [1.98, 1.99], "Al": [2.39, 2.41]}, "largest_move_of_a_host_atom_Å": 0.63, "the_cell's_moment_μB": 0, "highest_filled_orbital": {"eV": 2.44, "percent_on_the_guest": 66}, "lowest_empty_orbital": {"eV": 5.42, "percent_on_the_guest": 2}}}}, "HSE06": {"moments_and_shares": "Hirshfeld's and Voronoi's, in our DFT code", "by_charge": {"+4": {"nearest_atoms_Å": {"O": [1.95, 1.97, 1.98, 1.98, 1.99, 2.01]}, "largest_move_of_a_host_atom_Å": 2.77, "the_cell's_moment_μB": 0, "highest_filled_orbital": {"eV": -0.1, "percent_on_the_guest": 12}, "lowest_empty_orbital": {"eV": 4.02, "percent_on_the_guest": 48}}, "+2": {"nearest_atoms_Å": {"O": [1.9, 1.9, 2.12, 2.16]}, "largest_move_of_a_host_atom_Å": 1.54, "the_cell's_moment_μB": 0, "highest_filled_orbital": {"eV": 0.84, "percent_on_the_guest": 41}, "lowest_empty_orbital": {"eV": 4.83, "percent_on_the_guest": 52}}, "+1": {"nearest_atoms_Å": {"O": [1.95, 2.01, 2.28], "Al": [2.4]}, "largest_move_of_a_host_atom_Å": 1.34, "the_cell's_moment_μB": 1, "moment_on_the_guest_μB": 0.67, "highest_filled_orbital": {"eV": 1.9, "percent_on_the_guest": 48}, "lowest_empty_orbital": {"eV": 4.51, "percent_on_the_guest": 60}}, "0": {"nearest_atoms_Å": {"O": [1.97, 1.98], "Al": [2.4, 2.41]}, "largest_move_of_a_host_atom_Å": 0.61, "the_cell's_moment_μB": 0, "highest_filled_orbital": {"eV": 2.61, "percent_on_the_guest": 56}, "lowest_empty_orbital": {"eV": 6.59, "percent_on_the_guest": 1}}}}, "DD-RSH-CAM": {"moments_and_shares": "Hirshfeld's and Voronoi's, in our DFT code", "by_charge": {"+4": {"nearest_atoms_Å": {"O": [1.93, 1.95, 1.96, 1.96, 1.97, 1.99]}, "largest_move_of_a_host_atom_Å": 2.78, "the_cell's_moment_μB": 0, "highest_filled_orbital": {"eV": -0.14, "percent_on_the_guest": 1}, "lowest_empty_orbital": {"eV": 6.15, "percent_on_the_guest": 50}}, "+2": {"nearest_atoms_Å": {"O": [1.89, 1.9, 2.1, 2.16]}, "largest_move_of_a_host_atom_Å": 1.55, "the_cell's_moment_μB": 0, "highest_filled_orbital": {"eV": 0.74, "percent_on_the_guest": 43}, "lowest_empty_orbital": {"eV": 7.01, "percent_on_the_guest": 52}}, "+1": {"nearest_atoms_Å": {"O": [1.96, 2.03, 2.31], "Al": [2.4]}, "largest_move_of_a_host_atom_Å": 1.36, "the_cell's_moment_μB": 1, "moment_on_the_guest_μB": 0.74, "highest_filled_orbital": {"eV": 1.83, "percent_on_the_guest": 45}, "lowest_empty_orbital": {"eV": 6.91, "percent_on_the_guest": 60}}, "0": {"nearest_atoms_Å": {"O": [1.99, 1.99], "Al": [2.4, 2.4]}, "largest_move_of_a_host_atom_Å": 0.59, "the_cell's_moment_μB": 0, "highest_filled_orbital": {"eV": 2.95, "percent_on_the_guest": 57}, "lowest_empty_orbital": {"eV": 8.42, "percent_on_the_guest": 1}}}}}, "structure": {"host": {"relaxed_in": "r²SCAN", "relaxed_by": "our DFT code", "cell": {"a": 12.01}, "sites": [["Y", "24c", 0.125, 0, 0.25], ["Al", "16a", 0, 0, 0], ["Al", "24d", 0.375, 0, 0.25], ["O", "96h", 0.0307, 0.0504, 0.649]], "starting_structure": "a measured one from the Crystallography Open Database"}, "defect_in_r²SCAN": {"supercell_vectors_Å": [[6.005, 6.005, -6.005], [6.005, 6.005, 6.005], [6.005, -6.005, -6.005]], "the_16_nearest_atoms_from_the_guest_by_charge_Å": {"+4": [["O", -1.83, 0.61, 0.37], ["O", 0.32, 1.82, -0.72], ["O", -0.27, -1.85, 0.66], ["O", 0.7, 0.36, 1.83], ["O", -0.64, -0.37, -1.86], ["O", 1.97, -0.21, -0.35], ["Al", 2.05, 1.84, -0.64], ["Y", -3.0, 0.03, -1.49], ["Al", -1.47, -3.01, 0.0], ["Al", -3.0, -0.03, 1.54], ["Al", 0.09, -1.51, -3.02], ["Y", -1.42, 3.08, 0.01], ["Al", 0.08, 1.54, 3.02], ["Y", 0.11, -1.49, 3.06], ["Y", -0.05, 1.54, -3.09], ["Y", 1.56, -3.12, 0.05]], "+2": [["O", 1.06, 1.54, 0.45], ["O", -1.17, -1.36, -0.69], ["O", -1.41, 0.81, 1.38], ["O", 1.12, -0.96, -1.59], ["Al", -0.56, -0.46, -2.28], ["O", -0.6, 1.29, -2.31], ["Al", 0.29, 1.68, 2.13], ["O", 0.56, -0.23, 2.66], ["Al", 1.65, -1.46, 2.0], ["Y", -1.36, -1.61, 2.11], ["O", 2.77, -0.88, 0.77], ["O", 0.53, -2.7, 1.41], ["Y", 0.18, 2.99, -1.01], ["Al", -2.8, 1.47, 0.43], ["Y", 0.21, -3.08, -0.95], ["O", -3.4, 0.27, -0.72]], "+1": [["O", 0.27, 1.59, 1.1], ["O", 0.46, -1.32, -1.47], ["O", -1.55, -0.9, 1.41], ["Al", 2.0, -0.42, -1.24], ["Al", -2.13, -1.53, -0.32], ["O", -2.55, 0.3, -0.71], ["O", 2.44, -1.16, 0.28], ["O", 1.84, 1.25, -1.64], ["Y", -1.99, 1.69, 1.2], ["Al", -0.39, -1.45, 2.65], ["Al", -1.9, 1.52, -1.85], ["O", -0.65, 0.92, -2.96], ["O", -1.33, 2.78, -0.78], ["Y", 1.1, 3.01, -0.34], ["Y", 1.1, -3.04, -0.25], ["O", 0.7, -0.2, 3.24]], "0": [["O", -1.58, 1.12, -0.38], ["O", 1.17, -1.58, 0.29], ["Al", -1.71, -0.17, -1.67], ["Al", -0.09, -1.8, 1.59], ["Y", 1.8, 1.72, -0.05], ["O", -1.25, -0.54, 2.22], ["Al", -1.67, 1.44, 1.5], ["O", -0.43, -1.32, -2.28], ["O", 0.22, 2.03, 1.79], ["Al", 1.48, -1.72, -1.57], ["O", 2.09, 0.16, -1.86], ["O", -2.83, -1.33, -0.96], ["O", -1.26, -2.91, 0.88], ["O", 2.66, 0.74, 1.81], ["O", 0.8, 2.59, -1.89], ["Al", 1.41, 1.34, 2.93]]}}}, "notes": {"on all the methods": ["Charges from +4 to 0 were calculated, in a supercell of 80 atoms whose images lie 10.4 Å apart. There, at one mean-value k-point, away from Γ, VASP relaxed 164 defect structures with PBEsol, and then, with r²SCAN, the best at each charge that the defect held. A relaxation stops, often at its first step in the second functional, once it is predicted to gain under 4 meV more in the first or 8 meV in the second (16 after its first step), and that gain is counted. One that runs out of steps may have up to 50 meV left. The size correction (after Kumagai and Oba) uses a static permittivity of 11.2. Of the structures in PBEsol, 120 began from random places, at charges of +4, +3, +2, +1 and 0. An earlier best structure at each such charge was also relaxed further in PBEsol, towards a tolerance of 0.2 meV. Where PBEsol left other forms near the best there, the lowest few were relaxed in r²SCAN too. Last, eight in PBEsol began from the best structure of a nearby charge. That stage, with its finds carried to nearby charges, lowered the first supercell's own state by 0.14 eV at +1. Since the first supercell's size can decide between close structures, five more of them, at charges of +3, +2 and 0, were relaxed in r²SCAN in a larger one too. So was one that came of relaxing a winner's structure at a nearby charge in the first supercell, at a charge of +3. For the charge +3 such a structure lies 0.16 eV (2% of HSE06's gap) below the earlier choice there, and 0.04 eV above it in the first supercell. It takes that one's place in both cells. For the charge +2 such a structure lies 0.17 eV (3% of HSE06's gap) below the earlier choice there, and 0.15 eV below it in the first supercell. It takes that one's place in both cells. Unless it was supplied later, a structure that was replaced didn't go on to the hybrids, in which it could be the lower. After all that, one more structure was supplied, since other runs of ours suggested a lower state or a further stable charge. At +4 there was one that we had reached by relaxations, at this charge or others, from a starting structure with the guest in a host atom's place and that atom beside it. That one was relaxed in r²SCAN in the first supercell and, if it was sound there, in the larger one, which decides. That lowered r²SCAN's own state by 1.31 eV at +4. Each form that we had reached so was also tried in PBEsol at any nearby charge where it seemed promising, and only the best were supplied.", "No charge more positive than +4 was calculated, though it may reach one, so a level may be missing, and the formation energy too high.", "But for what was supplied, only its likeliest places and some random ones were calculated, so a lower one may have been missed.", "A guest that takes a host atom's site, and leaves that atom between the others, can count as this defect too, but the search often misses such forms. The values aren't compared with those of the two as separate defects, which may cost less.", "At a charge of +4 it has in effect taken one Al's site in the first supercell, so the atom without a site is the host's.", "Only the nearest neighbours are listed, so longer bonds may be left out.", "Every value leaves out spin–orbit coupling, which in r²SCAN hardly changes the host's gap.", "The host was relaxed with its symmetry kept. On a coarser k-mesh that both codes took, VASP's gap with the supercell's PAW files differs from our DFT code's in HSE06 by +0.012 eV (+0.2%).", "DD-RSH-CAM's share of exact exchange comes from the electronic permittivity in r²SCAN, and wasn't made self-consistent. Fitted to the screening in the random-phase approximation on r²SCAN's bands, its inverse range is 1.45 Å⁻¹.", "The search can still miss a lower structure. In 91 settled defects of a random sample, twelve further random starting structures at each charge that they held lowered the least energy at some Fermi level by over 0.1 eV in 11, in r²SCAN's first supercell. The median of those falls was 0.4 eV (17% of the gap), and the largest 1.9 eV. Counting unstable charges too, 27 of 424 states fell by over 0.1 eV. This record's search had one more round than was tested there, and how often that still misses a structure wasn't measured.", "At a charge of +1, the search's last stage replaced its earlier state, for a gain of under 0.5 eV. That earlier state could still be the lower in a larger supercell or a hybrid.", "To scale any error here, 0.1 eV is 1.6% of this crystal's gap in HSE06. The tests and other runs of ours that the methods' notes cite mostly used earlier builds of the programs."], "on r²SCAN": ["Aligned by the mean electrostatic potential, HSE06's valence-band top lies 0.83 eV below r²SCAN's, and its conduction-band bottom 0.31 eV above r²SCAN's, whose gap is 5.12 eV with the supercell's settings. Unless it is said below, a deep level stays put while those edges move, so its depth changes by that edge's shift.", "With r²SCAN, VASP also relaxed the states that are stable or nearly so in a larger supercell, of 160 atoms whose images lie 12.0 Å apart, and corrected them likewise. That changed their energies by −0.20 eV at +4, −0.07 eV at +3, −0.05 eV at +2, +0.01 eV at +1 and −0.07 eV at 0. The results include those changes, while the structures and the relaxation that follows a capture are the first cell's. Any other charge takes the change of the nearest one that was repeated, or of that one's earlier structure where the larger cell chose another. Counting from the valence-band top, and with the structures that the larger cell chose, the first cell alone gave (+4/+2) at 1.46 eV; (+2/+1) at 2.62 eV; (+1/0) at 3.45 eV.", "The level (+4/+2) takes more than one electron at once (negative U), and there the charge +3 lies 0.51 eV higher.", "At a charge of +2, it has 4 O at 1.92 to 2.17 Å, and one Al atom has moved 1.5 Å away from it. At a charge of +1, with one unpaired electron and 68% of the atoms' spin on one Pd, it has 3 O at 1.96 to 2.28 Å, and one Al atom has moved 1.3 Å away from it. At a charge of +4, it has 6 O at 1.96 to 2.01 Å, and one Al atom has moved 2.8 Å away from it. At a charge of 0, it has 2 O at 1.98 Å and 2 Al at 2.40 Å.", "At a charge of 0 the defect can capture a hole from the valence-band top, which frees 3.37 eV. The atoms then move, by 15.5 amu^½ Å in mass-weighted distance, and give 1.25 eV to phonons, so the emission peaks at 2.12 eV. Of that relaxation, 0.46 eV is the correction for the cell's size, mostly for the ions' polarisation beyond it. The motion and its forces are only those within the cell. By the forces that set off that motion, the phonons' mean energy is 61 meV. That makes the band 0.65 eV wide at half its height in the cold, and 0.72 eV at 300 K. The two states' parabolas cross 0.89 eV up, which is the classical barrier to capture without light. Any error in HSE06's gap passes into these energies. Stiff modes rule the phonons' mean energy, and far softer ones the atoms' motion, so that Huang–Rhys factor can't be trusted. This isn't the light of a transition within Pd's own d or f shells, which wasn't calculated. The hole is taken from its band's edge, though by this method it first traps itself in this crystal, by 0.66 eV, which would lower the zero-phonon line by as much. In our tests of an earlier version of this method in GaN, emission peaks were 0.15 to 0.9 eV too low, or 4 to 26% of its gap.", "Where Pd has a partly filled d or f shell, its levels are less sure, since r²SCAN misplaces such a shell. No run was made at a negative charge, since the search stops where PBEsol shows no level of the defect's own for more electrons, so such a state isn't ruled out.", "With the Fermi level less than 0.70 eV above the valence-band top its energy is below zero, so it would form until it had pushed the Fermi level back.", "The size correction reaches 3.5 eV in the first supercell, so the energy at a charge of +4 and +3 is less sure. HSE06 often makes so wide a gap too narrow, by a few tenths of an eV or, in the widest, by over 2 eV, so levels may lie further from one edge or both than is given, and one just inside the true gap may be missed. The edges' error also passes into the formation energies of charged states, and of those with a shallow or localised carrier.", "The chemical potentials rest on energies at 0 K in r²SCAN, by our DFT code, of the elements, the host and any competing phases, each relaxed within its symmetry and searched for lower magnetic states in small cells. Those phases were picked from lists of known and predicted crystals by earlier calculations and learned potentials' estimates, so one may have been missed. Unmeasured cells that seem to be only the host with a little of the guest weren't counted."], "on HSE06": ["Our DFT code then relaxed the perfect cell and six of the defect's structures in HSE06, on the same lattice. The perfect cell's atoms moved by up to 0.01 Å, which gained 0.02 eV, and the defect's structures were given the same moves beforehand. The valence-band top and the gap of 6.28 eV are HSE06's by our DFT code for the crystal's own cell, whose atoms were relaxed likewise, but on a k-mesh and with its symmetry kept. That widened the gap by 0.03 eV.", "At each structure's end our DFT code searched for a lower electronic state, with the net spin free. The atoms were held in that search, so it can miss a state that is lower only once they have moved. For the states that count it found none more than 0.03 eV lower.", "Last, this hybrid relaxed the defect straight from each supplied structure. At +4 that gave the state that counts, whose gain on relaxing is from there.", "With r²SCAN, VASP also relaxed the states that are stable or nearly so in a larger supercell, of 160 atoms whose images lie 12.0 Å apart, and corrected them likewise. That changed their energies by −0.20 eV at +4, −0.07 eV at +3, −0.05 eV at +2, +0.01 eV at +1 and −0.07 eV at 0. HSE06 wasn't run in that cell, and its energies at those charges are given the same changes. Any other charge takes the change of the nearest one that was repeated, or of that one's earlier structure where the larger cell chose another.", "As the Fermi level rises through the gap, the defect's charge goes from +4 to +2, then +1, then 0. (+4/+2) lies 1.40 eV above the valence-band top and 4.88 eV below the conduction-band bottom. It takes more than one electron at once (negative U), and there the charge +3 lies 0.66 eV higher. (+2/+1) lies 2.60 eV above the valence-band top and 3.68 eV below the conduction-band bottom. (+1/0) lies 3.37 eV above the valence-band top and 2.92 eV below the conduction-band bottom. No negative state was found to be stable in the gap.", "Counting from the valence-band top, the study from r²SCAN's energies, in HSE06's gap of 6.25 eV on r²SCAN's structure, has (+4/+2) at 1.53 eV; (+2/+1) at 2.67 eV; (+1/0) at 3.37 eV.", "At a charge of +2, it has 4 O at 1.90 to 2.16 Å, and one Al atom has moved 1.5 Å away from it. At a charge of +1, with one unpaired electron and 67% of the atoms' spin on one Pd, it has 3 O at 1.95 to 2.28 Å, and one Al atom has moved 1.3 Å away from it. At a charge of +4, it has 6 O at 1.95 to 2.01 Å, and one Al atom has moved 2.8 Å away from it. At a charge of 0, it has 2 O at 1.97 Å and 1 Al at 2.40 Å.", "The defect's own relaxation in HSE06 gained 0.05 eV at +4, 0.05 eV at +3, 0.04 eV at +2, 0.02 eV at +1 and 0.01 eV at 0.", "At a charge of 0 the defect can capture a hole from the valence-band top, which frees 3.37 eV. The atoms then move, by 15.5 amu^½ Å in mass-weighted distance, and give 1.34 eV to phonons, so the emission peaks at 2.02 eV. Of that relaxation, 0.46 eV is the correction for the cell's size, mostly for the ions' polarisation beyond it. The motion and its forces are only those within the cell. By the forces that set off that motion, the phonons' mean energy is 61 meV. That makes the band 0.67 eV wide at half its height in the cold, and 0.74 eV at 300 K. The two states' parabolas cross 0.76 eV up, which is the classical barrier to capture without light. Any error in HSE06's gap passes into these energies. Stiff modes rule the phonons' mean energy, and far softer ones the atoms' motion, so that Huang–Rhys factor can't be trusted. This isn't the light of a transition within Pd's own d or f shells, which wasn't calculated. This hybrid's light, as it's calculated here, wasn't checked against measurement.", "Where Pd has a partly filled d or f shell, its levels are less sure, since its starting structures and spins come mostly from semilocal functionals, and a hybrid too can misplace such a shell. No run was made at a negative charge, since the search stops where PBEsol shows no level of the defect's own for more electrons, so such a state isn't ruled out.", "HSE06 often makes so wide a gap too narrow, by a few tenths of an eV or, in the widest, by over 2 eV, so levels may lie further from one edge or both than is given, and one just inside the true gap may be missed."], "on DD-RSH-CAM": ["Our DFT code then relaxed the perfect cell and six of the defect's structures in DD-RSH-CAM, on the same lattice. The perfect cell's atoms moved by up to 0.02 Å, which gained 0.08 eV, and the defect's structures were given the same moves beforehand. The valence-band top and the gap of 8.08 eV are DD-RSH-CAM's by our DFT code for the crystal's own cell, whose atoms were relaxed likewise, but on a k-mesh and with its symmetry kept. That widened the gap by 0.01 eV. DD-RSH-CAM's share of exact exchange falls from 100% at short range to 29% at long range, which is the inverse of the crystal's electronic permittivity, and is half way between at 0.3 Å.", "At each structure's end our DFT code searched for a lower electronic state, with the net spin free. The atoms were held in that search, so it can miss a state that is lower only once they have moved. For the states that count it found none more than 0.03 eV lower.", "Last, this hybrid relaxed the defect straight from each supplied structure. At +4 that gave the state that counts, whose gain on relaxing is from there.", "With r²SCAN, VASP also relaxed the states that are stable or nearly so in a larger supercell, of 160 atoms whose images lie 12.0 Å apart, and corrected them likewise. That changed their energies by −0.20 eV at +4, −0.07 eV at +3, −0.05 eV at +2, +0.01 eV at +1 and −0.07 eV at 0. DD-RSH-CAM wasn't run in that cell, and its energies at those charges are given the same changes. Any other charge takes the change of the nearest one that was repeated, or of that one's earlier structure where the larger cell chose another.", "As the Fermi level rises through the gap, the defect's charge goes from +4 to +2, then +1, then 0. (+4/+2) lies 2.40 eV above the valence-band top and 5.68 eV below the conduction-band bottom. It takes more than one electron at once (negative U), and there the charge +3 lies 0.54 eV higher. (+2/+1) lies 3.55 eV above the valence-band top and 4.53 eV below the conduction-band bottom. (+1/0) lies 4.88 eV above the valence-band top and 3.20 eV below the conduction-band bottom. No negative state was found to be stable in the gap.", "Counting from the valence-band top, the study from r²SCAN's energies, in HSE06's gap of 6.3 eV, has (+4/+2) at 1.53 eV; (+2/+1) at 2.67 eV; (+1/0) at 3.37 eV. That puts (+4/+2) 4.72 eV, (+2/+1) 3.58 eV and (+1/0) 2.88 eV below HSE06's conduction-band bottom.", "At a charge of +2, it has 4 O at 1.89 to 2.16 Å, and one Al atom has moved 1.6 Å away from it. At a charge of +1, with one unpaired electron and 74% of the atoms' spin on one Pd, it has 3 O at 1.96 to 2.31 Å, and one Al atom has moved 1.4 Å away from it. At a charge of +4, it has 6 O at 1.93 to 1.99 Å, and one Al atom has moved 2.8 Å away from it. At a charge of 0, it has 2 O at 1.99 Å and 2 Al at 2.40 Å.", "The defect's own relaxation in DD-RSH-CAM gained 0.17 eV at +4, 0.17 eV at +3, 0.11 eV at +2, 0.08 eV at +1 and 0.04 eV at 0.", "At a charge of +2 the defect can capture an electron from the conduction-band bottom, which frees 4.53 eV. The atoms then rearrange, by 12.9 amu^½ Å in mass-weighted distance, and give 2.28 eV to phonons, so the emission peaks at 2.25 eV. Of that relaxation, 0.38 eV is the correction for the cell's size, mostly for the ions' polarisation beyond it. The motion and its forces are only those within the cell. An atom moves by 1.5 Å or more, even to the nearest copy of the final structure. Any error in DD-RSH-CAM's gap passes into these energies. So this capture's relaxation probably includes a step from one well to another, which one pair of parabolas doesn't describe, and no phonon energy, Huang–Rhys factor, barrier or width is given. This isn't the light of a transition within Pd's own d or f shells, which wasn't calculated. This hybrid's light, as it's calculated here, wasn't checked against measurement.", "Where Pd has a partly filled d or f shell, its levels are less sure, since its starting structures and spins come mostly from semilocal functionals, and a hybrid too can misplace such a shell. No run was made at a negative charge, since the search stops where PBEsol shows no level of the defect's own for more electrons, so such a state isn't ruled out.", "In our tests on oxides of Zn, Cd or main-group metals, DD-RSH-CAM's gap was usually wider than the measured one, in nine of them by 0.7 eV on average. So this gap may be too wide, and levels may lie nearer one edge or both than is given."]}, "run_times": ["HSE06 single point, with a search for lower states, in our DFT code, 2 runs (80 to 81 atoms): 205 to 776 s each on 8 vCPUs (AMD EPYC, Intel Xeon).", "HSE06 relaxation, with a search for lower states, in our DFT code, 7 runs (80 to 81 atoms): 130 to 1,250 s each on 8 vCPUs (AMD EPYC, Intel Xeon).", "HSE06 band edges of the host in our DFT code (80 atoms): 66 s on 16 vCPUs (AMD EPYC).", "HSE06 relaxation of the host's own cell in our DFT code (80 atoms): 94 s on 8 vCPUs (AMD EPYC).", "HSE06 band edges of the host in our DFT code (80 atoms): 434 s on 8 vCPUs (Intel Xeon).", "DD-RSH-CAM single point, with a search for lower states, in our DFT code, 2 runs (80 to 81 atoms): 325 to 664 s each on 8 vCPUs (AMD EPYC, Intel Xeon).", "DD-RSH-CAM relaxation, with a search for lower states, in our DFT code, 7 runs (80 to 81 atoms): 237 to 3,068 s each on 8 vCPUs (AMD EPYC, Intel Xeon).", "DD-RSH-CAM band edges of the host in our DFT code (80 atoms): 80 s on 16 vCPUs (AMD EPYC).", "DD-RSH-CAM relaxation of the host's own cell in our DFT code (80 atoms): 570 s on 8 vCPUs (Intel Xeon).", "DD-RSH-CAM band edges of the host in our DFT code (80 atoms): 540 s on 8 vCPUs (Intel Xeon).", "HSE06 relaxation, with a search for lower states, in our DFT code (81 atoms): 17 s on one H100.", "DD-RSH-CAM relaxation, with a search for lower states, in our DFT code (81 atoms): 45 s on one H100.", "HSE06 single point of a reference in our DFT code (1 atoms): 21 s on 8 vCPUs (AMD EPYC).", "r²SCAN single point, with a search for lower states, in our DFT code, 5 runs (80 to 81 atoms): 51 to 186 s each on 8 vCPUs (AMD EPYC 9755, Intel Xeon).", "r²SCAN single point of a reference in our DFT code (1 atoms): 3 s on 8 vCPUs (AMD EPYC).", "G₀W₀ of the host in our DFT code (80 atoms): 156 s on 16 vCPUs (Intel Xeon).", "G₀W₀ of a doped supercell in our DFT code, 3 runs (81 atoms): 54 to 101 s each on 16 vCPUs (AMD EPYC, AMD EPYC 9755)."]}